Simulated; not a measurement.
{"property": "core-level binding energies and their shifts (XPS)", "surface": "bare Cu(111)", "species": "P(NMe2)3 (tris(dimethylamino)phosphine), adsorbed whole. Its P is bonded to 1 Cu of the surface.", "structure_from": "r²SCAN+rVV10 in our DFT code relaxed it, after a search with a learned potential. It's the lowest structure found in which the adsorbate stays whole, and its reactions, which may lead lower, weren't searched for. In that functional it lies at -1.73 eV from the clean slab and the free adsorbate.", "series": ["Core levels after adsorption of compounds of P on bare Cu(111), changing the ligands", "Core levels after adsorption of the compounds M(NMe2)3 on bare Cu(111), changing the central atom M", "Core levels after adsorption of P(NMe2)3 on the metals, nitrides and oxides that meet in selective deposition, changing the surface"], "slab": "The slab was cut from the bulk crystal, with 4 atomic layers. The lowest 2 are held at the bulk's places. Here its cell has 64 Cu, P, 6 C, 3 N and 18 H in all, on 0.88 nm², which makes 1.14 of the added species per nm².", "definition": "A binding energy is the energy that takes one electron out of that atom's core shell, with the other electrons relaxed and the nuclei held, as in the main line of an X-ray photoelectron spectrum (XPS). It counts from the Fermi level. For a shift from a gas, the clean face's work function is added. A shift is this line less the other, so that a positive one is a higher binding energy. Its initial-state part is the change in the depth of the shell's Kohn–Sham level without a hole, and its final-state part is the rest, which is negative where the hole is better screened. Satellites, multiplets and vibrations are left out.", "method": "Plane-wave PAW DFT in VASP 6.6.1, in r²SCAN, RPBE and PBEsol, all on that one structure, with a cutoff of 450 eV, real-space projectors, Gaussian smearing of 0.15 eV, a shifted 4×4 mesh, and the Coulomb kernel cut off across the vacuum. The PAW files are Cu, P_GW, C, N_GW and H. Each energy is the difference of two self-consistent total energies, with and without the hole (ΔSCF). The hole is spherical and has no spin, and the rest of the core is frozen. The runs have no spin. The electron goes to the Fermi level. Our own classical correction, for a charge and its mirror image with the calculated dipole, takes out the repulsion of the hole's periodic images. Charges are Bader's, from critic2, and count the hole's own. They're only a rough guide to a shift, since a hole makes its atom's basin swell, and the border between two atoms of one element moves easily. So a species' gain of Bader electrons overstates what the hole draws from the slab, most of all where its atom is bonded to the surface. A bond here is a distance within about 0.4 Å of the sum of two covalent radii.", "scale": "The calculation gives only differences, so each functional is made to match one measured line of each element, which no shift depends on: P 2p3/2 at 137.04 eV in PH3 gas (our estimate from the 136.87 eV of Perry et al., 1974, on a later calibration); N 1s at 405.52 eV in NH3 gas (as given by Jana and Herbert, 2023); C 1s at 290.84 eV in CH4 gas (as given by Wang and Chong, 2025); Cu 2p3/2 at 932.7 eV from the Fermi level in copper (as given by the X-Ray Data Booklet).", "known_errors": "Our lab check was on faces of metals, clean and with atoms or small molecules. r²SCAN missed 19 measured shifts of the substrate's own top atoms by 0.07 eV on average, or 20% of their mean size (RPBE by 0.06 eV and PBEsol by 0.06 eV), and by 0.1 at most, and had the right sign in 15 of the 15 of 0.2 eV or more. It missed 34 binding energies by 0.20 eV on average, or 0.05% (RPBE by 0.26 eV and PBEsol by 0.27 eV), and by 0.7 at most. In a change of those from one species or surface to another it missed by 0.29 eV, or 23% of the changes' mean size. That met our own marks. It had no case like this one, with such a species on this sort of substrate, so these values' errors may be larger. On the molecules by which we chose the PAW files, r²SCAN's shifts differed on average from those of all-electron PySCF, whose whole core relaxes, by 0.25 eV for P (7%; 6 molecules; 0.10 eV in the final-state part alone), 0.04 eV for N (1%; 8 molecules; 0.02 eV in the final-state part alone), 0.05 eV for C (1%; 10 molecules; 0.03 eV in the final-state part alone) and 0.09 eV for Cu (16%; 3 molecules; 0.10 eV in the final-state part alone). In tests on Al, Cu or Ru, a line moved by 0.02 eV on average and 0.07 at most with the holes twice as far apart, at the same coverage (6 holes, in PBEsol); by 0.01 eV on average and 0.02 at most with a finer k-mesh (6 holes, in PBEsol); by 0.04 eV on average and 0.14 at most with a cutoff of 600 eV and exact projectors (6 holes, in r²SCAN). At the top of a tall species the holes' distance moved one by 0.11 eV. No thicker slab of a metal was tested. No shift of a surface species from a free molecule was checked against measurements, and such a one also has the error of the face's vacuum level. The lines are for this coverage, and include the field of the species in the other cells. In three PBEsol tests outside metals, a quarter of the coverage moved a line by 0.14 to 0.37 eV, or 14 to 27% of the species' change to the vacuum level. A line also depends on its structure: bonds 0.02 Å shorter moved one molecule's Hf 4f by 0.22 eV.", "substrate": {"about": "Its own lines are of a hole in a supercell of 64 atoms of the bulk crystal, at the slab's calculated lattice. The scales' crystals have lattices of their own, so even a pure metal's line can differ a little from the one that sets its scale.", "binding_energy_eV": {"Cu 2p3/2": {"r²SCAN": 932.8, "RPBE": 932.81, "PBEsol": 932.81}}, "clean_face's_work_function_eV": {"r²SCAN": 4.85, "RPBE": 4.61, "PBEsol": 4.92}, "work_function_with_the_species_in_r²SCAN_eV": 3.01}, "lines": [{"line": "P 2p3/2", "atom": "P1", "which_is": "P in P(NMe2)3, bonded to 3 N, and to Cu of the surface", "atoms_like_it_with_itself": 1, "bond_lengths_ang": {"N": [1.68, 1.69, 1.71], "surface Cu": [2.3]}, "height_over_the_clean_face's_outermost_heavy_atom_ang": 2.6, "binding_energy_eV": {"r²SCAN": 132.05, "RPBE": 131.97, "PBEsol": 131.9}, "shifts": [{"from": "free P(NMe2)3's P bonded to 3 N", "eV": {"r²SCAN": 0.52, "RPBE": 0.32, "PBEsol": 0.49}, "initial-state_part_in_r²SCAN_eV": 2.82, "final-state_part_in_r²SCAN_eV": -2.3}], "in_r²SCAN": {"bader_charge_without_and_with_the_hole_e": [2.24, 1.59], "species'_gain_of_bader_electrons_with_the_hole": 0.7, "correction_for_the_hole's_images_already_included_eV": -0.04}}, {"line": "N 1s", "atom": "N2", "which_is": "N in P(NMe2)3, bonded to 2 C and P", "atoms_like_it_with_itself": 3, "bond_lengths_ang": {"C": [1.44, 1.45], "P": [1.68]}, "height_over_the_clean_face's_outermost_heavy_atom_ang": 3.5, "doubt": "With a hole in every cell the work function is under 2 eV, so the species probably draws too many electrons. In one such test, putting the holes twice as far apart cut those by 30%, and the line by 0.11 eV.", "binding_energy_eV": {"r²SCAN": 399.42, "RPBE": 399.4, "PBEsol": 399.46}, "shifts": [{"from": "free P(NMe2)3's N bonded to 2 C and P", "eV": {"r²SCAN": 0.34, "RPBE": 0.14, "PBEsol": 0.29}, "initial-state_part_in_r²SCAN_eV": 2.07, "final-state_part_in_r²SCAN_eV": -1.73}], "in_r²SCAN": {"bader_charge_without_and_with_the_hole_e": [-1.53, -1.31], "species'_gain_of_bader_electrons_with_the_hole": 0.55, "range_of_the_like_atoms'_initial-state_shifts_from_this_one_eV": [-0.06, 0.02], "correction_for_the_hole's_images_already_included_eV": -0.11}}, {"line": "C 1s", "atom": "C3", "which_is": "C in P(NMe2)3, bonded to 3 H and N", "atoms_like_it_with_itself": 6, "bond_lengths_ang": {"H": [1.09, 1.1, 1.11], "N": [1.45]}, "height_over_the_clean_face's_outermost_heavy_atom_ang": 2.9, "doubt": "With a hole in every cell the work function is under 2 eV, so the species probably draws too many electrons. In one such test, putting the holes twice as far apart cut those by 30%, and the line by 0.11 eV.", "binding_energy_eV": {"r²SCAN": 285.67, "RPBE": 285.63, "PBEsol": 285.55}, "shifts": [{"from": "free P(NMe2)3's C bonded to 3 H and N", "eV": {"r²SCAN": -0.46, "RPBE": -0.65, "PBEsol": -0.49}, "initial-state_part_in_r²SCAN_eV": 1.71, "final-state_part_in_r²SCAN_eV": -2.17}], "in_r²SCAN": {"bader_charge_without_and_with_the_hole_e": [0.33, -0.78], "species'_gain_of_bader_electrons_with_the_hole": 0.48, "range_of_the_like_atoms'_initial-state_shifts_from_this_one_eV": [-0.03, 0.25], "correction_for_the_hole's_images_already_included_eV": -0.05}}, {"line": "Cu 2p3/2", "atom": "Cu4", "which_is": "surface Cu bonded to 9 Cu, and to P of the species", "atoms_like_it_with_itself": 1, "bond_lengths_ang": {"Cu": "2.55 to 2.72", "species P": [2.3]}, "height_over_the_clean_face's_outermost_heavy_atom_ang": 0.3, "binding_energy_eV": {"r²SCAN": 932.97, "RPBE": 932.97, "PBEsol": 932.97}, "shifts": [{"from": "the substrate's own line", "eV": {"r²SCAN": 0.17, "RPBE": 0.16, "PBEsol": 0.16}, "initial-state_part_in_r²SCAN_eV": 0.32, "final-state_part_in_r²SCAN_eV": -0.15}], "in_r²SCAN": {"bader_charge_without_and_with_the_hole_e": [0.03, 0.53], "correction_for_the_hole's_images_already_included_eV": 0.0}}], "agreement_of_the_functionals": {"shifts_whose_sign_they_agree_on": 4, "shifts_whose_sign_they_disagree_on": 0, "their_mean_span": "0.15 eV, or 41% of the shifts' mean size"}, "clean_face's_top_atoms'_binding_energies_in_r²SCAN_eV": ["Cu bonded to 9 Cu, 0.0 Å deep: 932.48", "Cu bonded to 12 Cu, 2.0 Å deep: 932.77"], "structure": {"about": "In Å, with z along the outward normal. The atoms with lines are numbered, and the rest of the species and the slab's nearest atoms follow.", "cell_ang": [[10.07, 0.0, 0.0], [-5.035, 8.721, 0.0], [0.0, 0.0, 22.0]], "atoms": ["P1 0.00 0.00 0.00", "N2 -1.20 -0.74 0.92", "C3 2.71 -0.04 0.34", "Cu4 -0.14 -0.13 -2.29", "C -2.04 -1.83 0.47", "C -1.18 -0.59 2.36", "H -3.07 -1.67 0.81", "H -1.69 -2.81 0.84", "H -2.06 -1.87 -0.62", "H -0.74 -1.47 2.86", "H -2.21 -0.48 2.73", "H -0.61 0.28 2.65", "C 1.52 -2.06 0.81", "N 1.43 -0.61 0.71", "H 1.80 -2.52 -0.15", "H 2.29 -2.32 1.54", "H 0.57 -2.48 1.13", "H 2.63 1.02 0.09", "H 3.42 -0.15 1.17", "H 3.15 -0.56 -0.53", "C -1.11 2.41 0.37", "N 0.05 1.57 0.60", "C 0.89 2.09 1.67", "H -1.75 1.98 -0.41", "H -1.72 2.48 1.28", "H -0.82 3.42 0.06", "H 0.27 2.46 2.49", "H 1.55 1.32 2.06", "H 1.50 2.93 1.31", "Cu -1.40 -2.32 -2.64", "Cu -1.40 2.06 -2.64", "Cu 2.39 -0.13 -2.64", "Cu 1.13 -2.32 -2.61", "Cu -2.67 -0.13 -2.62", "Cu 1.13 2.06 -2.61", "Cu -1.36 0.57 -4.60", "Cu -0.13 -1.56 -4.60", "Cu 1.11 0.58 -4.60", "Cu -5.16 -0.13 -2.63", "Cu 6.15 -2.32 -2.63", "Cu 3.64 -2.32 -2.62", "Cu 4.90 -4.48 -2.62", "Cu -6.43 2.06 -2.62", "Cu -3.92 2.05 -2.62", "Cu 2.38 -4.49 -2.63", "Cu 2.38 4.23 -2.61"]}, "run_times": ["the ground state of a slab in VASP, in PBEsol and then RPBE and then r²SCAN (92 atoms): 3,119 s on 16 vCPUs (Intel Xeon).", "a core hole of a slab in VASP, in PBEsol and then RPBE and then r²SCAN, 4 runs (92 atoms): 1,678 to 2,593 s each on 16 vCPUs (AMD EPYC, Intel Xeon)."]}